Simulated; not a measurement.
{"film": "amorphous In–Ga oxide (In:Ga = 1:2)", "defect": "one added H", "method": "Plane-wave PAW DFT in VASP 6.6.1, with the potentials In_d, Ga_d_GW, Zn, O and H, at 450 eV, in a periodic amorphous cell of about 72 metal atoms, made self-consistent at the one k-point (¼, ¼, ¼). Each run begins with a rough one in PBEsol, which in a charged cell gives a BRMIX warning, as it starts from neutral atoms. Every run is a single point at a structure that r²SCAN relaxed in our DFT code, in a cell that a learned potential had quenched. A defect's structure is a minimum from a search about one site. It needn't be the lowest there, nor its charge the stable one. The cell has one defect for about 100 O, and a uniform background cancels any charge. Its O are matched to the perfect film's by the least movement, which also names any vacant site, and a distance from the defect is from the nearest of that site and its H. r²SCAN and LAK are meta-GGAs, and HSE06 is a screened hybrid. A shift is a core electron's binding energy, as XPS sees it, less its element's mean in the perfect cell. An initial-state shift has no hole, and is that of the depth of r²SCAN's 1s level, for the metals too. A shift with the hole comes from the cost in total energy of taking an electron from one atom's O 1s, In 3d, Ga 2p or Zn 2p shell and out of the cell, while the valence electrons relax, without spin, and the atoms and the other core electrons are held. That cost less the 1s level's depth is set against its mean over eight O, or two atoms of that metal, drawn at random from the perfect cell, and the difference is added to the initial-state shift. A defect's cell is aligned with the perfect one on the levels of the half of the atoms that lie furthest from the defect. The atoms described are any hydroxyl's O, the nearest metal to any H on metal and, where electrons are trapped, the nearby metal or pair of metals whose spheres gain most s electrons in r²SCAN. Beside an H, those must also match the metals that hold the electrons in our DFT code. If that leaves no O or no metal, the most changed one is added, which is that within 4 Å whose 1s level the defect moves most, up or down. In, Ga and Zn count as bonded to O within 2.65, 2.35 and 2.5 Å, and to H within 2.45, 2.2 and 2.25, and H to O within 1.3.", "film's_making": "The film is modelled by 8 cubic, periodic and stoichiometric cells of 180 atoms, with no surface and no hydrogen of their own. A learned potential cooled each from a melt, at 10 K/ps from 1,900 to 700 K, at no pressure. r²SCAN relaxed the cells to zero pressure, though a cube keeps a shear stress of about 1 GPa, and aged them: it put a vacancy (neutral, and +2) or a proton at each O, or a hydride beside each metal atom, relaxed, undid that and relaxed again, and kept any form that was over 0.04 eV lower with no O–O or metal–metal bond. A wider search can still find lower ones. A sputtered or ALD film isn't made so, and its structure may differ.", "known_errors": "An initial-state shift can have the wrong sign beside a defect: in our first 450 or so defects, r²SCAN's hole added 0.4 to 1.0 eV at a hydroxyl, and took 0.3 to 1.0 eV from a metal with trapped electrons, 0.2 ± 0.1 from a hydride's metal and 0.1 ± 0.2 from an O beside a vacancy. Beside a charged defect that was alone, with no free carriers, the shifts would be roughly 0.2 eV higher for each positive charge and lower for each negative one, which can be 100% of them, and that isn't added. The few drawn atoms leave the zero of the shifts with a hole unsure by about 0.04 eV, or 8% of a shift of 0.5 eV. In five defects' cells, a cutoff of 600 eV or four k-points moved r²SCAN's shifts by at most 0.01 eV, or 2% of their mean size. Between gases, such shifts were within about 5% of those of PySCF with all electrons, though each metal had only two or three gases. No larger cell was tried, and no second code has repeated a film.", "lab_check": "Against hydroxyls' measured O 1s shifts in eight crystalline hydroxides and oxyhydroxides, r²SCAN's were 14% (0.16 eV) off on average, mostly too small, which passes our bar of 25%. LAK's and HSE06's were 12% off. In amorphous InGaZnO₄, ZnGa₂O₄ and ZnAl₂O₄, seven separations of O 1s from a metal's line, less the same in that metal's own oxide, were 92% (0.23 eV) off in r²SCAN, which misses that bar, though the sources themselves scatter by 0.1 to 0.3 eV. The shifts of metal–metal bonds in GaSe and InSe had the right sign and were 33% too small, but are too few for a test. No shift at a vacancy or a hydride was checked.", "series": "XPS shifts: added H atoms in amorphous In–Ga oxide (In:Ga = 1:2)", "cell": {"name": "cell 7, site 105", "atoms_with_no_defect": "In24 Ga48 O108", "side_Å": 13.11, "film's_density_g/cm³": 5.82}, "charge": "−1", "hydrogen_is": "H on metal", "atoms_within_4_Å_of_the_defect_or_described_below,_by_their_numbers_in_this_cell,_xyz_in_Å": "H 180: 0.00 0.00 0.00; Ga 46: -0.11 -0.22 -1.53; O 152: 1.17 1.62 1.71; In 8: -0.86 2.28 1.11; O 74: -1.45 2.11 -1.03; O 97: -1.07 0.63 2.49; Ga 67: 0.75 0.05 2.71; O 84: 1.32 -1.14 -2.25; O 88: -1.72 -0.95 -2.10; O 157: 0.15 1.07 -2.89; O 105: 2.52 -0.78 2.00; O 86: 0.43 -1.85 2.84; Ga 29: 2.64 -1.90 -1.30; O 146: -2.56 -2.40 0.54; Ga 30: -3.12 -1.41 -0.95; Ga 57: 1.87 -2.53 1.87; O 90: -3.68 0.27 -0.51; O 161: 2.06 -3.16 0.07; Ga 24: -0.44 2.82 -2.63; Ga 45: -3.23 1.88 -1.43", "about_this_form": ["This form came from a search for H on metal, which usually isn't the lowest at this charge: in r²SCAN a hydroxyl beside a metal–metal bond is often lower.", "The film doesn't go back once this defect is undone, so its changes include a lasting rearrangement."], "atoms": [{"line": "O 1s of atom 161", "is": "the most changed O within 4 Å", "neighbours_(and_how_many_O_each_metal_has)": "Ga at 1.92 Å (4 O), Ga at 1.95 Å (4 O), Ga at 2.03 Å (5 O), In at 2.59 Å (6 O)", "from_the_defect_Å": 3.77, "in_the_perfect_film": "Ga at 1.89 Å (4 O), Ga at 1.93 Å (4 O), Ga at 2.09 Å (6 O), In at 2.45 Å (6 O)", "moved_from_there_Å": 0.18, "initial-state_shift_in_r²SCAN_eV": 1.05, "of_which_the_change_from_the_perfect_film_eV": 0.32, "shift_with_the_hole_eV": {"r²SCAN": 0.79, "LAK": 0.8, "HSE06": 0.79}}, {"line": "Ga 2p of atom 46", "is": "the nearest metal to an H on metal", "neighbours": "O at 1.85, 1.85 and 1.89 Å; H at 1.55 Å; nearest metal Ga at 3.00 Å", "from_the_defect_Å": 1.55, "in_the_perfect_film": "O at 1.76, 1.83, 1.87 and 1.92 Å; nearest metal Ga at 3.00 Å", "moved_from_there_Å": 0.29, "initial-state_shift_in_r²SCAN_eV": -0.39, "of_which_the_change_from_the_perfect_film_eV": -0.12, "shift_with_the_hole_eV": {"r²SCAN": -0.44, "LAK": -0.45, "HSE06": -0.48}}], "other_atoms_within_4_Å": {"columns": "the atom (and its neighbours), its distance from the defect in Å, its initial-state shift in r²SCAN, and the change in that from the perfect film, in eV", "rows": ["O 152 (InGa2) 2.63 -0.24 0.16", "In 8 (6 O) 2.68 0.38 0.64", "O 74 (InGa2) 2.76 0.19 -0.21", "O 97 (In2Ga) 2.78 -0.29 0.19", "Ga 67 (5 O) 2.82 -0.09 0.24", "O 84 (Ga2) 2.85 -0.61 0.21", "O 88 (InGa2) 2.87 -0.18 -0.21", "O 157 (Ga3) 3.08 0.02 -0.20", "O 105 (Ga3) 3.31 0.06 0.19", "O 86 (Ga3) 3.41 0.38 0.15", "Ga 29 (4 O) 3.50 -0.06 0.14", "O 146 (InGa2) 3.55 0.04 -0.08", "Ga 30 (4 O) 3.56 -0.12 -0.07", "Ga 57 (4 O) 3.67 0.70 0.27", "O 90 (Ga3) 3.73 0.22 0.01", "Ga 24 (5 O) 3.89 0.01 -0.02", "Ga 45 (4 O) 4.00 0.13 -0.17"]}, "initial-state_shifts_in_r²SCAN_of_the_cell's_108_O": {"mean_change_from_the_perfect_film_of_the_11_within_4_Å_eV": 0.05, "greatest_eV": {"here": 1.05, "at_the_same_sites_in_the_perfect_film": 1.1}, "number_over_+0.8_eV": {"here": 4, "at_the_same_sites_in_the_perfect_film": 2}}, "rough_addition_to_the_shifts_beside_the_defect_if_it_were_alone,_with_no_background_or_free_carriers,_as_a_point_charge_in_the_film's_calculated_static_permittivity_eV": -0.2, "mean_seconds_for_one_hole_on_16_vCPUs,_with_the_last_two_starting_from_r²SCAN's_orbitals": {"the start in PBEsol": 272, "r²SCAN": 406, "LAK": 534, "HSE06": 3060}, "run_times": ["r²SCAN ground state, with core levels and field gradients, in VASP, 2 runs (180 to 181 atoms): 566 to 999 s each on 16 vCPUs (AMD EPYC, Intel Xeon).", "single points with a core hole in r²SCAN, then LAK, then HSE06, in VASP, 2 runs (181 atoms): 4,107 to 4,440 s each on 16 vCPUs (AMD EPYC, Intel Xeon).", "LAK ground state, with core levels and field gradients, in VASP (181 atoms): 877 s on 16 vCPUs (AMD EPYC).", "HSE06 ground state, with core levels and field gradients, in VASP (181 atoms): 3,154 s on 16 vCPUs (Intel Xeon)."]}